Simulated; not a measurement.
{"formula": "AgInZrTe3", "space_group": "P2_1/m", "property": "Bader charges", "method": {"name": "r²SCAN+rVV10, with Bader's analysis of the density", "program": "our DFT code", "known_error": "In our tests on over 100 crystals, our DFT code's and VASP's mean charges of an element differed by 0.01 e in the median, and by about 0.3 e at most, in perchlorates, where our DFT code's match a calculation with all the electrons."}, "notes": ["Sites are numbered by element in the order of the structure's list, and are given only where an element's atoms differ by 0.05 e or more.", "A Bader charge is not an oxidation state: in a salt it's usually smaller, and in an alloy it also counts how the atoms share the space.", "Our own script averages the atoms' charges, and gives any maximum of the density on a bond between two like atoms of a non-metal or metalloid to those atoms.", "The values leave out spin–orbit coupling.", "The remaining notes are on the crystal's structure and ground state.", "r²SCAN+rVV10 puts Cu's and Ag's filled d levels too high, so such a compound's gap is typically 0.6 to 1.1 eV too narrow, and can close."], "structure": {"cell": {"a": 8.839, "b": 4.147, "c": 10.005, "beta": 107.73}, "sites": [["Ag", "2e", 0.0787, 0.25, 0.0968], ["In", "2e", 0.2242, 0.25, 0.7583], ["Zr", "2e", 0.6932, 0.25, 0.672], ["Te", "2e", 0.096, 0.25, 0.3766], ["Te", "2e", 0.5526, 0.25, 0.3589], ["Te", "2e", 0.7337, 0.25, 0.9659]], "relaxed_in": "r²SCAN+rVV10", "starting_structure": "a calculated one from the Alexandria database"}, "values": {"mean_charges_e": {"Ag": 0.01, "In": 0.6, "Zr": 1.76, "Te": -0.79}, "charges_of_unlike_sites_e": {"Te1": -0.8, "Te2": -0.95, "Te3": -0.61}, "mean_basin_volumes_Å3": {"Ag": 20.2, "In": 27.7, "Zr": 15.3, "Te": 37.2}}, "ground_state": {"method": "r²SCAN+rVV10", "program": "our DFT code", "energy_above_hull_meV_per_atom": 66, "magnetic_order": "none"}, "run_times": {"this_property": ["Our DFT code, r²SCAN+rVV10 single point with Bader charges (12 atoms, 120 k-points): 17 s on 16 vCPUs (AMD EPYC)."]}}